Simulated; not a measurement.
{"formula": "BiCrS2", "space_group": "R-3m", "property": "magnetic moments under pressure", "method": {"name": "r²SCAN, from cells of slightly less and more volume with the shape and atoms relaxed, at 0 K", "program": "dft", "known_error": "In our tests of r²SCAN on three strongly magnetic metals, the net moment's fall with pressure was within 12% of the measured one in two of them, but three times too small in YFe₂, and in 29 crystals whose d ln m/d ln V was 1 or more, another meta-GGA found no magnetic order in half, and typically differed by a factor of two in the rest."}, "notes": ["The values leave out spin–orbit coupling.", "The remaining notes are on the crystal's structure and ground state.", "Without a U, r²SCAN can turn an insulating sulfide or selenide with moments into a metal, as r²SCAN did GaV₄S₈ in our tests, though most such metals had no gap in HSE06 either.", "r²SCAN can give a metal moments that are too large, or that the real one lacks, and can choose the wrong order."], "values": {"log_moment_slope_with_log_volume": 0.43, "hydrostatic_bulk_modulus_GPa": 75.7}, "structure": {"cell": {"a": 3.52, "c": 24.515}, "sites": [["Bi", "3a", 0, 0, 0], ["Cr", "3b", 0, 0, 0.5], ["S", "6c", 0, 0, 0.1144]], "relaxed_in": "r²SCAN", "starting_structure": "a calculated one from the Alexandria database"}, "ground_state": {"method": "r²SCAN", "program": "dft", "energy_above_hull_meV_per_atom": 0, "magnetic_order": "antiferromagnetic"}, "notes_on_the_results": {"notes": ["With 2% less and more volume (steps of 0.02 in ln V), and the shape and atoms relaxed, in the same magnetic order, the pressure changes by +1.57 and −1.45 GPa, which is a bulk modulus of 75.7 GPa. Each 1% of volume changes a by 0.39% and c by 0.22%.", "The integral of the spin density's size, which is 0.84 μB per atom, changes by −0.84% when squeezed and by +0.86% when stretched, so d ln m/d ln V is 0.43."]}, "run_times": {"this_property": ["r²SCAN relaxation in a fixed cell, 5 runs (8 atoms, 529 k-points, spin-polarised): from 9 s (2 steps) to 14 s (3 steps) on 16 vCPUs (AMD EPYC), summing to 58 s."]}}